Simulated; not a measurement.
{"formula": "Ba3(PO4)2", "space_group": "R-3m", "property": "point defect", "of": {"defect": "interstitial H"}, "method": {"name": "HSE06 supercell at one k-point, with the atoms held where r²SCAN left them after a search in PBEsol, and corrected for its size", "program": "VASP 6.6.1, with our DFT code for the band gap and the permittivities, and pydefect 0.10.1 for the correction", "known_error": "Hydrogen's levels were 0.09 eV from measured ones on average in eight semiconductors, though in wide gaps it came out deep where a shallow state is also seen."}, "notes": ["Charges from +1 to −1 were calculated, in a supercell of 52 atoms whose images lie 9.6 Å apart. There, at one mean-value k-point, away from Γ, VASP relaxed eleven defect structures with PBEsol, and then, with r²SCAN, the best at each charge that the defect held. A relaxation stops, often at its first step in the second functional, once it is predicted to gain under 4 meV more in the first or 8 meV in the second, and that gain is counted. One that runs out of steps may have up to 50 meV left. The size correction (after Kumagai and Oba) uses a static permittivity of 9.8 to 15.7 by axis.", "Only its likeliest places were calculated, so a lower one may have been missed. Only the nearest neighbours are listed, so longer bonds may be left out.", "The remaining notes are on the crystal's structure and ground state.", "The gap in r²SCAN is typically 20 to 30% too narrow, by our tests."], "caution": "Some of these results are doubtful; see the notes after them.", "structure": {"cell": {"a": 5.613, "c": 21.063}, "sites": [["Ba", "3a", 0, 0, 0], ["Ba", "6c", 0, 0, 0.2088], ["P", "6c", 0, 0, 0.4075], ["O", "6c", 0, 0, 0.3345], ["O", "18h", 0.1501, 0.8499, 0.5674]], "relaxed_in": "r²SCAN", "starting_structure": "a measured one from the Crystallography Open Database"}, "values": {"host_band_gap_eV": 7.0, "stable_charges": [1, -1], "transition_levels": [{"charges": "+1/-1", "above_valence_band_eV": 4.82, "below_conduction_band_eV": 2.18}]}, "ground_state": {"method": "r²SCAN", "program": "our DFT code", "energy_above_hull_meV_per_atom": 0, "magnetic_order": "none"}, "notes_on_the_results": {"notes": ["VASP then ran HSE06 on three of the defect's structures and on the perfect cell, with the atoms held. Those are the states that were stable in r²SCAN or might become so, and the hybrid hasn't tested any other charge. The valence-band top is the perfect cell's highest level, moved by r²SCAN's step from its k-point to the true top, and the gap of 7.0 eV is HSE06's by our DFT code.", "As the Fermi level rises through the gap, the defect's charge goes from +1 to −1. (+1/−1) lies 4.82 eV above the valence-band top and 2.18 eV below the conduction-band bottom. It takes more than one electron at once (negative U), and there the charge 0 lies 1.05 eV higher.", "Counting from the valence-band top, the study from r²SCAN's energies, in the same gap, has (+1/−1) at 4.75 eV.", "At a charge of +1, it has 2 O at 1.12 to 1.36 Å. At a charge of −1, it has 1 P at 1.54 Å.", "HSE06 often makes so wide a gap too narrow, by a few tenths of an eV or, in the widest, by over 2 eV, so levels may lie further from one edge or both than is given, and one just inside the true gap may be missed."]}, "run_times": {"this_property": ["Our DFT code, r²SCAN single point (13 atoms, 4×4×4 k-mesh): 9 s on 4 vCPUs (AMD EPYC).", "Our DFT code, HSE06 single point with band energies (13 atoms, 36 k-points, bands at 4 k-points): 43 s on 16 vCPUs (AMD EPYC).", "Our DFT code, r²SCAN single point with band energies (13 atoms, 108 k-points, bands at 4 k-points): 7 s on 4 vCPUs (AMD EPYC).", "Our DFT code, r²SCAN DFPT Γ-point phonons, permittivity and Born charges with their ground state (13 atoms, 4×4×4 k-mesh, further k-points of its own for the field's response): 19 s on 16 vCPUs (AMD EPYC).", "pydefect, finite-size charge corrections, 13 runs: 2 to 3 s each on 4 vCPUs, summing to 29 s.", "Its runs, timed or not, include those on the perfect crystal, and the semilocal search for the defect's structures."]}}